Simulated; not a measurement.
{"title": "Selective deposition: binding and first reactions of HfCp(OMe)₃ [(cyclopentadienyl)trimethoxohafnium] on amorphous Si₃N₄ with 4.3 NH₂ and 4.3 NH per nm²", "notation": "A star marks what is bound to the surface. Cp is cyclopentadienyl and OMe is methoxo.", "series": [{"series": "Selective deposition: HfCp(OMe)₃ [(cyclopentadienyl)trimethoxohafnium] on each surface", "what_changes": "the surface"}, {"series": "Selective deposition: each precursor on amorphous Si₃N₄ with 4.3 NH₂ and 4.3 NH per nm²", "what_changes": "the precursor"}], "method": {"slab": "The slab was cut from a glass that learned NEP potentials quenched from the melt, and that r²SCAN+rVV10 relaxed to zero stress. Its lower part is held, and the cut bonds there are capped with H. The learned PET-MAD-S 1.6 annealed both the glass and the slab's top, and r²SCAN+rVV10 then chose among several forms. For this record DFT relaxed all but the 39 held atoms of the slab's 105 (Si₃₁N₄₆H₂₈), in a periodic cell of 10.73 by 10.87 Å at 87° (1.16 nm²) that is 30 Å high.", "dft": "Plane-wave PAW DFT, with a cutoff of 540 eV (around which the plane waves fade out), the Γ point alone, Gaussian smearing of 0.01 eV and a dipole correction. Each gas is one molecule in a box, at the same cutoff. Structures were converged on r²SCAN+rVV10's own forces, to 0.03 eV/Å unless a doubt says otherwise, by our optimiser, in which a learned potential only chooses the next point. Each energy is then a single point with a search for lower electronic states, magnetic ones included. The values in HSE06-D3(BJ), optB88-vdW, rev-vdW-DF2 and ωB97M-V are such single points on r²SCAN+rVV10's structures, and not those methods' own minima or saddles.", "search_for_poses": "Poses of the whole molecule were proposed by the learned potential PET-MAD-S 1.6.0 and another learned potential, from 240 starts and by brief heating. DFT relaxed 6 of the lowest. The bound state is the lowest that stayed whole, of those and of the reactions' own starts, and a lower one may exist.", "search_for_reactions": "The sorts of reaction were chosen by rule, from the molecule's groups and the face's sites. Each was searched with the potential PET-MAD (PET-MAD-S 1.6, learned from r²SCAN without spin), with D3(BJ) added, from many docked starts at a few sites of each kind and from the lowest poses, by climbing from half-made bonds and by driving them. A second search with a learned potential proposed further paths. DFT followed the likeliest paths of the likeliest sorts, going by their tops and by how firmly their products are held. A product is its own path's, and a lower one may lie at another site. A saddle has a negative curvature in DFT, and was followed down on both sides. No barrier was searched for between the gas, the bound state and a path's own start. A lower path, or another reaction altogether, may exist.", "warnings": "The optimiser's points go through the program's interface for dynamics, which can warn of a trajectory's energy whenever the search jumps to an unrelated structure. A real change of electronic state at a given structure shows against its single point, and is then listed as a doubt.", "states": "All of these are r²SCAN+rVV10's, unless a key names another method. An atom's number is its place in the cell, and a bonded neighbour is any atom within about 1.3 times the sum of the covalent radii, which at a saddle can be a mere contact. Energies count from the surface before the step, with any arriving gas far away. An imaginary wavenumber is from DFT's curvature along a direction that the optimiser's model gave, so its size is a lower limit. A slab's gap and edges are those of the whole thin slab at its k-points, surface states and underside included, so they aren't the material's own. Where a molecule has no bound empty level, its LUMO is a state of its box. The dipole is the whole cell's, and is positive where its positive end is on top. Lists of vibrations hold the other atoms still, and so can give a smaller imaginary one. Positions are those of the molecule and the atoms that hold it, with the vacuum along +z."}, "known_errors": ["This method's transition states missed our check against measurements: r²SCAN+rVV10 put 18 of 19, mostly of small molecules on silicon and metals, lower against the gas than experiments do, and was off by 0.38 eV on average (76% of their mean size, or 3.7 decades in a rate at 250 °C), and rev-vdW-DF2 by 0.30 eV (59%). A second check judged r²SCAN+rVV10's mean errors by pass marks that we fixed beforehand. Its measurements are mostly of small molecules, and its desorptions mostly of weakly bound ones, near 200 K. The 55 free-energy barriers to desorption from metals were 22% off, mostly too high, which passes, but is no better than guessing one value for all (rev-vdW-DF2 was 30% off, mostly too low, and misses). Without Au and Ag r²SCAN+rVV10's error is 32%, which would miss. The 31 on bare oxides and graphite were 18% off, which passes (rev-vdW-DF2 was 29% off, and misses). The 20 prefactors of desorption were 1.5 decades off, mostly too high, which only just passes, but is no better than guessing one value for all. The 16 free-energy barriers to a first reaction on metals were 26% off, mostly too low, which misses (rev-vdW-DF2 was 26% off, mostly too low, and misses). The 14 free-energy barriers to a layer's decomposition on metals were 51% off, mostly too high, which misses, and is no better than guessing one value for all (rev-vdW-DF2 was 50% off, and misses). The worst was four times too high, in a perfect layer that left its fragments no free site, and 3 more layers gave no value. The 10 chances that a precursor reacts at a collision were 4.2 decades off, too high in 8, which misses, and is no better than guessing one value for all (rev-vdW-DF2 was 4.0 decades off, too high in 8, and misses). About half of those references are our estimates from the dose that saturates a face, whereas the calculation is for its best site. The 12 chances that H₂ or CH₄ reacts at a collision with a metal were 1.6 decades off, too high in 12, which passes (rev-vdW-DF2 was 1.0 decades off, too high in 10, and passes). The 43 full layers' densities were 27% off, which misses. On metals the outcome was right for 42 of 43 molecules that react on heating, and 18 of 27 that leave whole, which misses. Another 5 of its slowest cases hadn't ended. No rate was checked for a precursor of Mo, Ru or Hf, on a native oxide, or for any precursor on a layer.", "In r²SCAN+rVV10, 39 bound states moved by 0.02 eV on average (1% of the binding), and by 0.2 eV at most. The tops of 34 fastest reactions moved by 0.11 eV (11% of the barrier): four were lower by 0.1 to 0.5 eV, and three were higher, the worst by 0.8 and 1.2 eV. Once a slower reaction's top fell by 0.5 eV, which made it the fastest. Both searches share their potentials and their rules for sites, so they can miss the same path.", "Outside the rates, energies are electronic ones, extrapolated to no smearing, with no zero-point, thermal or entropy terms and no spin–orbit coupling. They hold for this slab and coverage, and the slab's size wasn't varied for this case.", "The face is one ideal slab, without steps, defects or impurities other than any that its description names, and it carries one such molecule in each cell.", "These are calculated steps on ideal slabs, and no forecast of whether or where a film grows, even where the methods agree. A rule that we built on such steps called 22 of 50 published cases of selective deposition rightly (44%), where always saying “no selectivity” gets 25.", "The Si₃N₄ slab isn't in its lowest form. The values here count from the slab as it was prepared, unless they say otherwise."], "doubts": ["This is one patch of 1.2 nm² of one glass, whose sites differ from each other and from other patches'. Its top has tetrahedra that share an edge, which may be unusually reactive."], "binding": {"value": {"quantity": "adsorption energy, which is negative where it binds. With its sign turned it's the barrier to desorption, if none lies in the way of adsorption", "eV": {"r²SCAN+rVV10": -1.32, "HSE06-D3(BJ)": -1.36, "optB88-vdW": -1.31, "rev-vdW-DF2": -1.03, "ωB97M-V": -1.46}, "agreement": "The slab's 5 methods with dispersion agree on the sign, and span 0.43 eV, or 33% of r²SCAN+rVV10's value."}, "relaxed_poses_above_the_lowest_in_r²SCAN+rVV10_eV": "0.00, 0.10, 0.18, 0.26, 0.29, 0.29. These are the relaxations' own energies, before any search for a lower magnetic state.", "held_by": "1 bond between its O and the face's Si, 1 bond between its Hf and the face's N and 2 hydrogen bonds between its O and the face's H", "shortest_distances_Å": {"its O to the face's Si": 1.86, "its Hf to the face's N": 2.36, "its O to the face's H": 2.13}, "its_most_stretched_bond": "Hf–O, by 12%", "states": {"the surface alone": {"bonded_neighbours_Å": {"Si69": "N50 1.73, N70 1.74, N72 1.74, N57 1.78, Si59 2.41", "N70": "Si69 1.74, Si60 1.78, Si71 1.79"}, "bader_charges_e": {"Si69": 3.18, "N70": -2.39}, "gap_eV": {"r²SCAN+rVV10": 3.77, "HSE06-D3(BJ)": 4.4}, "band_edges_from_the_vacuum_eV": {"r²SCAN+rVV10": {"highest_filled": -4.53, "lowest_empty": -0.76}, "HSE06-D3(BJ)": {"highest_filled": -5.15, "lowest_empty": -0.75}}, "dipole_e_Å": 0.48}, "the free molecule": {"bonded_neighbours_Å": {"Hf106": "O128 1.92, O123 1.92, O118 1.93, C110 2.51, C109 2.52, C111 2.52, C108 2.52, C107 2.52", "O123": "C122 1.39, Hf106 1.92"}, "bader_charges_e": {"Hf106": 2.53, "O123": -1.26}, "homo_lumo_gap_eV": {"r²SCAN+rVV10": 5.6, "HSE06-D3(BJ)": 6.09}}, "the bound molecule": {"bonded_neighbours_Å": {"Si69": "N72 1.75, N57 1.82, N70 1.83, N50 1.88, O123 1.86, Si59 2.49", "N70": "Si60 1.81, Si69 1.83, Si71 1.83, Hf106 2.36", "Hf106": "O128 1.93, O118 1.99, O123 2.15, N70 2.36, C107 2.53, C108 2.55, C111 2.55, C109 2.56, C110 2.57", "O123": "C122 1.42, Si69 1.86, Hf106 2.15"}, "bader_charges_e": {"Si69": 3.2, "N70": -2.31, "Hf106": 2.53, "O123": -1.36, "sum over the atoms from the gas": -0.14}, "gap_eV": {"r²SCAN+rVV10": 3.72, "HSE06-D3(BJ)": 4.41}, "dipole_e_Å": 0.52}}, "vibrations": {"method": "r²SCAN+rVV10, harmonic, with imaginary wavenumbers written as negative", "moving_atoms": "C8H16HfNO3Si2", "zero_point_energy_less_the_reactants_eV": 0.12, "wavenumbers_per_cm": [3452, 3407, 3254, 3233, 3224, 3215, 3204, 3130, 3057, 3038, 3023, 3015, 2988, 2973, 2962, 2927, 1505, 1495, 1490, 1488, 1487, 1485, 1475, 1473, 1471, 1468, 1466, 1399, 1392, 1290, 1206, 1187, 1186, 1181, 1177, 1169, 1167, 1166, 1155, 1152, 1110, 1096, 1086, 1056, 1048, 1038, 929, 912, 865, 863, 825, 818, 801, 784, 723, 694, 678, 646, 645, 628, 627, 607, 541, 524, 495, 475, 457, 435, 411, 321, 295, 277, 275, 266, 256, 242, 236, 225, 218, 179, 153, 146, 141, 132, 115, 102, 93, 87, 76, 64, 54, 45, -23]}, "positions_Å": "N50 1.03 9.70 11.80; N57 3.08 8.00 12.15; Si59 -0.08 8.56 12.45; Si60 4.30 10.70 12.23; Si69 2.21 9.21 13.19; N70 2.95 10.86 13.43; Si71 1.81 12.29 13.24; N72 0.72 8.71 13.97; Hf106 3.95 10.63 15.54; C107 6.37 10.00 15.91; C108 6.18 11.20 16.64; C109 5.30 10.93 17.70; C110 4.96 9.55 17.65; C111 5.63 8.98 16.55; H112 7.00 9.88 15.04; H113 6.60 12.16 16.37; H114 4.91 11.65 18.41; H115 4.29 9.04 18.32; H116 5.58 7.95 16.26; C117 4.15 13.73 16.06; O118 4.11 12.59 15.25; H119 5.10 13.80 16.61; H120 3.34 13.73 16.80; H121 4.05 14.63 15.44; C122 3.36 7.43 15.07; O123 3.21 8.80 14.70; H124 2.58 6.82 14.61; H125 4.32 7.03 14.72; H126 3.30 7.33 16.16; C127 1.65 10.21 17.69; O128 2.41 10.80 16.69; H129 1.41 9.17 17.45; H130 0.70 10.75 17.80; H131 2.17 10.24 18.66"}, "reactions": [{"sort": "exchange of its OMe with the face's N–H", "equation": "N–H* + HfCp(OMe)₃ → N–Hf(C₅H₅)(OMe)₂* + MeOH", "reacting_bonds": {"where_the_path's_search_began": "at an NH₂ bonded to one Si, with that group's own hydrogen", "bonds_to_form": ["H99–O123", "Hf106–N97"], "bonds_to_break": ["N97–H99"], "bonds_free_to_break_or_stay": ["Hf106–O123"]}, "outcome": "One saddle was found on the path.", "values": [{"quantity": "barrier, from the bound molecule to the highest saddle", "eV": {"r²SCAN+rVV10": 0.7, "HSE06-D3(BJ)": 0.72, "optB88-vdW": 0.69, "rev-vdW-DF2": 0.65, "ωB97M-V": 0.85}, "agreement": "The slab's 5 methods with dispersion span 0.20 eV, or 29% of r²SCAN+rVV10's value."}, {"quantity": "energy of the highest saddle, from the reactants apart", "eV": {"r²SCAN+rVV10": -0.62, "HSE06-D3(BJ)": -0.64, "optB88-vdW": -0.62, "rev-vdW-DF2": -0.38, "ωB97M-V": -0.61}, "agreement": "The slab's 5 methods with dispersion agree on the sign, and span 0.26 eV, or 42% of r²SCAN+rVV10's value."}, {"quantity": "reaction energy with all the products on the surface, from the reactants apart", "eV": {"r²SCAN+rVV10": -0.62, "HSE06-D3(BJ)": -0.66, "optB88-vdW": -0.64, "rev-vdW-DF2": -0.38, "ωB97M-V": -0.66}, "agreement": "The slab's 5 methods with dispersion agree on the sign, and span 0.28 eV, or 45% of r²SCAN+rVV10's value."}, {"quantity": "reaction energy with the by-product in the gas, from the reactants apart", "eV": {"r²SCAN+rVV10": -0.13, "HSE06-D3(BJ)": -0.31, "optB88-vdW": -0.14, "rev-vdW-DF2": 0.02, "ωB97M-V": -0.23}, "agreement": "The slab's 5 methods with dispersion lie on both sides of zero, and span 0.33 eV, or 254% of r²SCAN+rVV10's value."}, {"quantity": "desorption energy of the by-product, which includes the surface's relaxation afterwards, with no barrier searched for", "eV": {"r²SCAN+rVV10": 0.5, "HSE06-D3(BJ)": 0.35, "optB88-vdW": 0.5, "rev-vdW-DF2": 0.4, "ωB97M-V": 0.43}, "agreement": "The slab's 5 methods with dispersion agree on the sign, and span 0.15 eV, or 30% of r²SCAN+rVV10's value."}], "states": [{"state": "the path's start", "is": "a minimum", "energy_eV": -1.19, "lengths_Å": {"H99–O123": 2.45, "Hf106–N97": 2.39, "N97–H99": 1.02, "Hf106–O123": 2.06}, "bonded_neighbours_Å": {"N97": "H98 1.02, H99 1.02, Si63 1.77, Hf106 2.39", "H99": "N97 1.02", "Hf106": "O118 1.97, O123 2.06, O128 2.10, N97 2.39, N103 2.54, C109 2.54, C110 2.55, C108 2.57, C111 2.57, C107 2.60", "O123": "C122 1.40, Hf106 2.06"}, "bader_charges_e": {"N97": -1.53, "H99": 0.41, "Hf106": 2.57, "O123": -1.25, "sum over the atoms from the gas": -0.12}, "gap_eV": {"r²SCAN+rVV10": 4.05, "HSE06-D3(BJ)": 4.84}, "dipole_e_Å": -0.12, "other_bonds_since_the_reactants": "N103–Hf106 formed"}, {"state": "the saddle", "is": "a saddle", "energy_eV": -0.62, "lengths_Å": {"H99–O123": 1.11, "Hf106–N97": 2.26, "N97–H99": 1.42, "Hf106–O123": 2.33}, "angles_deg": {"N97–H99–O123": 149, "Hf106–O123–H99": 73, "H99–N97–Hf106": 72, "O123–Hf106–N97": 64}, "imaginary_wavenumber_per_cm": 253, "bonded_neighbours_Å": {"N97": "H98 1.02, Si63 1.71, Hf106 2.26", "H99": "O123 1.11, Hf106 2.27", "Hf106": "O118 1.96, O128 2.00, O123 2.33, N97 2.26, N103 2.53, H99 2.27, C110 2.55, C109 2.55, C111 2.57, C108 2.59, C107 2.61", "O123": "H99 1.11, C122 1.42, Hf106 2.33"}, "bader_charges_e": {"N97": -1.76, "H99": 0.57, "Hf106": 2.55, "O123": -1.23}, "gap_eV": {"r²SCAN+rVV10": 3.89, "HSE06-D3(BJ)": 4.76}, "dipole_e_Å": 0.09, "other_bonds_since_the_reactants": "N103–Hf106 formed"}, {"state": "the path's end", "is": "a minimum", "energy_eV": -0.62, "lengths_Å": {"H99–O123": 1.04, "Hf106–N97": 2.22, "N97–H99": 1.59, "Hf106–O123": 2.38}, "bonded_neighbours_Å": {"N97": "H98 1.02, Si63 1.70, Hf106 2.22", "H99": "O123 1.04, Hf106 2.34", "Hf106": "O118 1.96, O128 2.00, O123 2.38, N97 2.22, N103 2.53, H99 2.34, C110 2.56, C109 2.57, C111 2.58, C108 2.59, C107 2.61", "O123": "H99 1.04, C122 1.43, Hf106 2.38"}, "bader_charges_e": {"N97": -1.78, "H99": 0.6, "Hf106": 2.55, "O123": -1.23}, "gap_eV": {"r²SCAN+rVV10": 3.88, "HSE06-D3(BJ)": 4.75}, "dipole_e_Å": 0.09, "other_bonds_since_the_reactants": "H99–Hf106 and N103–Hf106 formed"}, {"state": "the surface after the step", "is": "a minimum", "lengths_Å": {"Hf106–N97": 2.08}, "bonded_neighbours_Å": {"N97": "H98 1.02, Si63 1.71, Hf106 2.08", "Hf106": "O118 1.95, O128 1.98, N97 2.08, N103 2.55, C111 2.54, C107 2.55, C110 2.55, C108 2.56, C109 2.56"}, "bader_charges_e": {"N97": -1.79, "Hf106": 2.51}, "gap_eV": {"r²SCAN+rVV10": 3.92, "HSE06-D3(BJ)": 4.69}, "band_edges_from_the_vacuum_eV": {"r²SCAN+rVV10": {"highest_filled": -4.87, "lowest_empty": -0.96}, "HSE06-D3(BJ)": {"highest_filled": -5.5, "lowest_empty": -0.81}}, "dipole_e_Å": 0.27, "other_bonds_since_the_reactants": "N103–Hf106 formed"}, {"state": "the leaving gas", "is": "a molecule of CH₄O", "lengths_Å": {"H99–O123": 0.96}, "bonded_neighbours_Å": {"H99": "O123 0.96", "O123": "H99 0.96, C122 1.42"}, "bader_charges_e": {"H99": 0.56, "O123": -1.11}, "homo_lumo_gap_eV": {"r²SCAN+rVV10": 6.42, "HSE06-D3(BJ)": 7.07}}], "vibrations_at_its_top": {"method": "r²SCAN+rVV10, harmonic, with imaginary wavenumbers written as negative", "moving_atoms": "C8H19HfN2O3", "zero_point_energy_less_the_reactants_eV": 0.01, "wavenumbers_per_cm": [3546, 3509, 3457, 3326, 3233, 3222, 3217, 3203, 3194, 3066, 3053, 3005, 2997, 2994, 2981, 2974, 2941, 2917, 1806, 1569, 1499, 1494, 1489, 1487, 1485, 1482, 1479, 1475, 1473, 1470, 1468, 1451, 1400, 1396, 1290, 1186, 1183, 1179, 1175, 1173, 1168, 1166, 1158, 1154, 1108, 1092, 1086, 1050, 1047, 1036, 1010, 933, 920, 904, 886, 879, 864, 862, 821, 814, 802, 795, 719, 636, 627, 626, 624, 504, 485, 467, 431, 315, 310, 289, 278, 269, 252, 239, 234, 221, 217, 208, 186, 153, 148, 131, 122, 117, 104, 91, 87, 82, 75, 57, 54, 41, 31, 24, -231]}, "positions_Å": {"the saddle": "Si63 1.43 4.23 12.37; N97 1.49 4.78 13.99; H98 1.16 5.74 14.11; H99 2.88 4.69 14.25; Hf106 1.74 3.93 16.07; C107 3.74 2.94 17.41; C108 3.12 3.88 18.25; C109 1.82 3.41 18.57; C110 1.64 2.18 17.91; C111 2.82 1.88 17.19; H112 4.73 3.01 16.98; H113 3.55 4.81 18.58; H114 1.09 3.93 19.17; H115 0.74 1.59 17.94; H116 3.01 1.01 16.59; C117 1.93 6.81 17.50; O118 1.82 5.83 16.52; H119 1.20 7.61 17.33; H120 2.93 7.26 17.48; H121 1.77 6.41 18.50; C122 4.60 5.38 15.20; O123 3.71 4.31 14.88; H124 5.36 5.48 14.43; H125 4.05 6.32 15.27; H126 5.08 5.18 16.16; C127 -1.09 5.05 16.60; O128 -0.25 3.97 16.31; H129 -2.14 4.75 16.53; H130 -0.93 5.89 15.90; H131 -0.92 5.44 17.61", "the surface after the step": "Si63 1.44 4.24 12.40; N97 1.33 4.81 14.00; H98 1.05 5.79 14.04; Hf106 1.47 4.09 15.95; C107 4.01 4.04 15.86; C108 3.68 4.64 17.09; C109 3.05 3.67 17.91; C110 3.00 2.47 17.18; C111 3.59 2.69 15.91; H112 4.46 4.54 15.01; H113 3.86 5.68 17.36; H114 2.67 3.84 18.90; H115 2.57 1.54 17.53; H116 3.66 1.97 15.11; C117 1.50 7.07 17.20; O118 1.08 5.89 16.60; H119 0.65 7.75 17.36; H120 2.24 7.60 16.57; H121 1.97 6.89 18.18; C127 -1.26 4.06 17.49; O128 -0.28 3.50 16.66; H129 -2.26 3.85 17.09; H130 -1.14 5.15 17.56; H131 -1.21 3.65 18.50"}}, {"sort": "exchange of its C₅H₅ with the face's N–H", "equation": "N–H* + HfCp(OMe)₃ → N–Hf(OMe)₃* + CpH", "reacting_bonds": {"where_the_path's_search_began": "at an NH bonded to two Si, with that group's own hydrogen", "bonds_to_form": ["H90–C108", "Hf106–N72"], "bonds_to_break": ["N72–H90"], "bonds_free_to_break_or_stay": ["Hf106–C107", "Hf106–C108", "Hf106–C109", "Hf106–C110", "Hf106–C111"]}, "outcome": "Two saddles were found on the path.", "values": [{"quantity": "barrier, from the bound molecule to the highest saddle", "eV": {"r²SCAN+rVV10": 1.31, "HSE06-D3(BJ)": 1.25, "optB88-vdW": 1.14, "rev-vdW-DF2": 1.14, "ωB97M-V": 1.56}, "agreement": "The slab's 5 methods with dispersion span 0.42 eV, or 32% of r²SCAN+rVV10's value."}, {"quantity": "energy of the highest saddle, from the reactants apart", "eV": {"r²SCAN+rVV10": -0.01, "HSE06-D3(BJ)": -0.11, "optB88-vdW": -0.17, "rev-vdW-DF2": 0.12, "ωB97M-V": 0.1}, "agreement": "The slab's 5 methods with dispersion disagree on the sign, and span 0.29 eV."}, {"quantity": "reaction energy with all the products on the surface, from the reactants apart", "eV": {"r²SCAN+rVV10": -0.95, "HSE06-D3(BJ)": -1.23, "optB88-vdW": -1.28, "rev-vdW-DF2": -0.89, "ωB97M-V": -1.07}, "agreement": "The slab's 5 methods with dispersion agree on the sign, and span 0.39 eV, or 41% of r²SCAN+rVV10's value."}, {"quantity": "reaction energy with the by-product in the gas, from the reactants apart", "eV": {"r²SCAN+rVV10": -0.33, "HSE06-D3(BJ)": -0.52, "optB88-vdW": -0.52, "rev-vdW-DF2": -0.32, "ωB97M-V": -0.4}, "agreement": "The slab's 5 methods with dispersion agree on the sign, and span 0.20 eV, or 61% of r²SCAN+rVV10's value."}, {"quantity": "desorption energy of the by-product, which includes the surface's relaxation afterwards, with no barrier searched for", "eV": {"r²SCAN+rVV10": 0.62, "HSE06-D3(BJ)": 0.71, "optB88-vdW": 0.76, "rev-vdW-DF2": 0.58, "ωB97M-V": 0.67}, "agreement": "The slab's 5 methods with dispersion agree on the sign, and span 0.18 eV, or 29% of r²SCAN+rVV10's value."}], "states": [{"state": "saddle 2", "is": "a saddle", "energy_eV": -0.01, "lengths_Å": {"H90–C108": 1.34, "Hf106–N72": 2.21, "N72–H90": 1.46, "Hf106–C107": 3.42, "Hf106–C108": 3.73, "Hf106–C109": 3.62, "Hf106–C110": 3.06, "Hf106–C111": 2.91}, "angles_deg": {"N72–H90–C108": 163, "Hf106–C108–H90": 41, "H90–N72–Hf106": 100, "C107–Hf106–N72": 65, "C108–Hf106–N72": 47, "C109–Hf106–N72": 57, "C110–Hf106–N72": 79, "C111–Hf106–N72": 85}, "imaginary_wavenumber_per_cm": 1045, "bonded_neighbours_Å": {"N72": "Si69 1.77, Si59 1.79, Hf106 2.21", "H90": "C108 1.34", "Hf106": "O123 1.94, O118 1.95, O128 2.00, N72 2.21, N103 2.57", "C107": "H112 1.08, C111 1.38, C108 1.45", "C108": "H113 1.08, H90 1.34, C109 1.44, C107 1.45", "C109": "H114 1.08, C110 1.38, C108 1.44", "C110": "H115 1.08, C109 1.38, C111 1.44", "C111": "H116 1.08, C107 1.38, C110 1.44"}, "bader_charges_e": {"N72": -2.13, "H90": 0.33, "Hf106": 2.63, "C107": -0.07, "C108": -0.18, "C109": -0.07, "C110": -0.12, "C111": -0.14}, "gap_eV": {"r²SCAN+rVV10": 3.79, "HSE06-D3(BJ)": 4.49}, "dipole_e_Å": 0.26, "other_bonds_since_the_reactants": "N103–Hf106 formed"}, {"state": "the path's end", "is": "a minimum", "energy_eV": -0.95, "lengths_Å": {"H90–C108": 1.1, "Hf106–N72": 2.06, "N72–H90": 3.26, "Hf106–C107": 6.01, "Hf106–C108": 4.59, "Hf106–C109": 4.73, "Hf106–C110": 6.02, "Hf106–C111": 6.64}, "bonded_neighbours_Å": {"N72": "Si69 1.75, Si59 1.76, Hf106 2.06", "H90": "C108 1.10", "Hf106": "O123 1.95, O118 1.95, O128 2.01, N72 2.06, N103 2.53", "C107": "H112 1.08, C111 1.35, C108 1.49", "C108": "H90 1.10, H113 1.10, C109 1.49, C107 1.49", "C109": "H114 1.08, C110 1.35, C108 1.49", "C110": "H115 1.08, C109 1.35, C111 1.46", "C111": "H116 1.08, C107 1.35, C110 1.46"}, "bader_charges_e": {"N72": -2.2, "H90": 0.04, "Hf106": 2.61, "C107": -0.07, "C108": -0.01, "C109": -0.04, "C110": -0.04, "C111": -0.05}, "gap_eV": {"r²SCAN+rVV10": 3.35, "HSE06-D3(BJ)": 4.39}, "dipole_e_Å": 0.32, "other_bonds_since_the_reactants": "N103–Hf106 formed"}, {"state": "the surface after the step", "is": "a minimum", "lengths_Å": {"Hf106–N72": 2.06}, "bonded_neighbours_Å": {"N72": "Si69 1.75, Si59 1.76, Hf106 2.06", "Hf106": "O123 1.94, O118 1.96, O128 2.01, N72 2.06, N103 2.53"}, "bader_charges_e": {"N72": -2.2, "Hf106": 2.61}, "gap_eV": {"r²SCAN+rVV10": 3.79, "HSE06-D3(BJ)": 4.42}, "band_edges_from_the_vacuum_eV": {"r²SCAN+rVV10": {"highest_filled": -4.61, "lowest_empty": -0.83}, "HSE06-D3(BJ)": {"highest_filled": -5.25, "lowest_empty": -0.83}}, "dipole_e_Å": 0.4, "other_bonds_since_the_reactants": "N103–Hf106 formed"}]}], "rates": {"about": "Rates are by transition-state theory, from each named method's energies on r²SCAN+rVV10's structures, with a value for each temperature. The spread is the range of the methods' logarithms. rev-vdW-DF2 and optB88-vdW are close kin, so their agreement shows little. Gases are ideal, with their translation, rigid rotation, symmetry number and spin. Calculated vibrations are r²SCAN+rVV10's harmonic ones, of the whole molecule and of the surface's light atoms that it engages. A small imaginary one counts as real, and any under 50 cm⁻¹ is raised to that. Estimated vibrations come from a rule of ours, which turns a gas's rigid motions into soft vibrations and is fitted to calculated ones, so their prefactors are only typical ones. On 919 calculated states, most of them outside that fit, it misses the free energy's thermal part by 12% on average (about 13-fold in a rate at 280 °C), and by far more with bulky ligands, so it's shifted to match a like calculated state where there is one. Every site is taken to cover 0.2 nm², to match the calculated one, to ignore its neighbours and to trap each molecule that strikes it while it's empty. Desorption follows from that by detailed balance. “At once” marks a constant over kT/h, about 10¹³ s⁻¹, where this theory fails and no spread is given. A reaction's rate is how fast an unreacted site is converted for good, if that were its only reaction. A product can fall back until its by-product leaves, or until a further step uses it up, which is assumed to take a second. Only the time that a site spends unreacted is counted, so a rate can exceed that step's. The rate includes the wait for a molecule, so it can't exceed the collisions, and methods that all reach that limit may still differ on the barrier. Tunnelling, other conformers and a weakly bound molecule's free gliding are left out, so the spread isn't the whole error. These are single steps on an ideal face, and not rates of growth.", "celsius": [150, 250, 350, 450], "gas_pressure_Pa": 10, "log10_collisions_with_a_site_per_second": [4.1, 4.1, 4.1, 4.0], "the_whole_molecule": {"vibrations": "calculated", "entropy_of_adsorption_J_per_mol_K_at_250_C_and_1_bar": -282, "desorption": {"log10_prefactor_per_second_at_250_C": 22.6, "arrhenius_activation_energy_eV_at_250_C": {"r²SCAN+rVV10": 1.19, "optB88-vdW": 1.18, "HSE06-D3(BJ)": 1.23, "ωB97M-V": 1.33}, "log10_rate_constant_per_second": {"r²SCAN+rVV10": [8.5, 11.2, 13.0, "at once"], "rev-vdW-DF2": [11.9, "at once", "at once", "at once"], "optB88-vdW": [8.5, 11.2, 13.0, "at once"], "HSE06-D3(BJ)": [8.0, 10.8, 12.7, "at once"], "ωB97M-V": [6.7, 9.8, 11.8, "at once"], "spread": [5.2, null, null, null]}}, "log10_share_of_sites_taken_if_it_did_not_react": {"r²SCAN+rVV10": [-4.3, -7.1, -8.9, -10.3], "rev-vdW-DF2": [-7.8, -9.9, -11.3, -12.3], "optB88-vdW": [-4.3, -7.1, -9.0, -10.3], "HSE06-D3(BJ)": [-3.8, -6.7, -8.6, -10.0], "ωB97M-V": [-2.6, -5.7, -7.8, -9.2], "spread": [5.2, 4.2, 3.5, 3.1]}}, "reactions": [{"equation": "N–H* + HfCp(OMe)₃ → N–Hf(C₅H₅)(OMe)₂* + MeOH", "vibrations": "calculated", "over_its_transition_state_from_the_bound_molecule": {"log10_prefactor_per_second_at_250_C": 13.3, "arrhenius_activation_energy_eV_at_250_C": {"r²SCAN+rVV10": 0.59, "rev-vdW-DF2": 0.54, "optB88-vdW": 0.58, "HSE06-D3(BJ)": 0.61, "ωB97M-V": 0.74}, "log10_rate_constant_per_second": {"r²SCAN+rVV10": [6.2, 7.6, 8.5, 9.1], "rev-vdW-DF2": [6.8, 8.0, 8.9, 9.5], "optB88-vdW": [6.3, 7.7, 8.6, 9.2], "HSE06-D3(BJ)": [6.0, 7.4, 8.3, 9.0], "ωB97M-V": [4.4, 6.1, 7.3, 8.1], "spread": [2.4, 1.9, 1.6, 1.4]}}, "log10_reverse_rate_constant_per_second": {"r²SCAN+rVV10": ["at once", 12.9, 12.8, 12.8], "rev-vdW-DF2": ["at once", 12.9, 12.8, 12.8], "optB88-vdW": [12.9, 12.8, 12.8, 12.7], "HSE06-D3(BJ)": [12.8, 12.7, 12.7, 12.7], "ωB97M-V": [12.5, 12.5, 12.5, 12.5], "spread": [null, 0.4, 0.3, 0.3]}, "desorption_of_its_by_product": {"log10_prefactor_per_second_at_250_C": 17.1, "arrhenius_activation_energy_eV_at_250_C": {"r²SCAN+rVV10": 0.44, "optB88-vdW": 0.44}, "log10_rate_constant_per_second": {"r²SCAN+rVV10": [11.9, 12.9, "at once", "at once"], "rev-vdW-DF2": ["at once", "at once", "at once", "at once"], "optB88-vdW": [11.9, 12.9, "at once", "at once"], "HSE06-D3(BJ)": ["at once", "at once", "at once", "at once"], "ωB97M-V": [12.7, "at once", "at once", "at once"]}}, "log10_chance_that_a_colliding_molecule_reacts_before_it_leaves": {"r²SCAN+rVV10": [-3.4, -3.9, -4.6, -5.2], "rev-vdW-DF2": [-5.4, -6.0, -6.5, -6.8], "optB88-vdW": [-3.2, -3.8, -4.5, -5.1], "HSE06-D3(BJ)": [-2.1, -3.4, -4.3, -5.0], "ωB97M-V": [-2.5, -3.7, -4.6, -5.2], "spread": [3.3, 2.6, 2.2, 1.8]}, "log10_rate_per_site_per_second_if_it_were_the_only_reaction": {"r²SCAN+rVV10": [0.8, 0.2, -0.5, -1.2], "rev-vdW-DF2": [-1.3, -1.9, -2.4, -2.8], "optB88-vdW": [0.9, 0.3, -0.5, -1.1], "HSE06-D3(BJ)": [2.1, 0.7, -0.3, -1.0], "ωB97M-V": [1.6, 0.4, -0.5, -1.2], "spread": [3.4, 2.6, 2.1, 1.8]}}, {"equation": "N–H* + HfCp(OMe)₃ → N–Hf(OMe)₃* + CpH", "vibrations": "calculated and estimated", "over_its_transition_state_from_the_bound_molecule": {"log10_prefactor_per_second_at_250_C": 13.3, "log10_rate_constant_per_second": {"r²SCAN+rVV10": [-1.1, 1.7, 3.5, 4.9], "rev-vdW-DF2": [0.9, 3.3, 4.9, 6.0], "optB88-vdW": [0.9, 3.3, 4.9, 6.0], "HSE06-D3(BJ)": [-0.3, 2.3, 4.0, 5.3], "ωB97M-V": [-4.0, -0.7, 1.5, 3.1], "spread": [4.9, 4.0, 3.4, 2.9]}}, "log10_rate_per_site_per_second_if_it_were_the_only_reaction": {"r²SCAN+rVV10": [-5.4, -5.4, -5.4, -5.4], "rev-vdW-DF2": [-6.9, -6.6, -6.4, -6.3], "optB88-vdW": [-3.4, -3.8, -4.1, -4.2], "HSE06-D3(BJ)": [-4.1, -4.4, -4.6, -4.7], "ωB97M-V": [-6.6, -6.4, -6.2, -6.1], "spread": [3.5, 2.8, 2.3, 2.1]}}]}, "run_times": ["placing of the adsorbate's starts, by geometry alone: 5 s on 4 vCPUs (Intel Xeon).", "relaxations with a learned potential, and not DFT, 2 runs (131 atoms): 1 to 60 s each on one shared H100.", "anneals by molecular dynamics, and relaxations with a learned potential, and not DFT, 3 runs (120 to 131 atoms): 33 to 59 s each on one shared H100.", "search for poses with the learned potential PET-MAD-S 1.6.0 and D3 (131 atoms): 1,393 s on 16 vCPUs (AMD EPYC).", "r²SCAN+rVV10 relaxation, with the learned potential PET-MAD choosing the steps, 14 runs (105 to 131 atoms): 36 to 229 s each on 16 vCPUs (AMD EPYC, Intel Xeon).", "r²SCAN+rVV10 single point, with a search for lower electronic states, 17 runs (105 to 131 atoms): 37 to 352 s each on 16 vCPUs (AMD EPYC, Intel Xeon).", "r²SCAN+rVV10 relaxation of a molecule in the DFT code, with the learned potential PET-MAD choosing the steps (26 atoms): 70 s on 16 vCPUs (AMD EPYC).", "r²SCAN+rVV10 single point of a molecule in the DFT code, with a search for lower electronic states (26 atoms): 55 s on 16 vCPUs (AMD EPYC).", "search for the step's paths with the learned potential PET-MAD and D3(BJ), 2 runs (131 atoms): 3,713 to 6,263 s each on 32 vCPUs (AMD EPYC).", "first guesses at the step's saddles with the learned potential PET-MAD and D3(BJ), 2 runs (131 atoms): 443 to 473 s each on 16 vCPUs (AMD EPYC, Intel Xeon).", "searches for saddles and their ends with a learned potential, and not DFT, 6 runs (131 atoms): 34 to 293 s each on one shared H100.", "turning groups about their bonds, with no energies, 2 runs: 3 s each on 4 vCPUs (Intel Xeon).", "checks of the proposed structures with the learned potential PET-MAD and D3(BJ), 2 runs (131 atoms): 535 to 688 s each on 8 vCPUs (AMD EPYC).", "r²SCAN+rVV10 search for saddles and their ends in the DFT code, with the learned potential PET-MAD choosing the steps, 2 runs (131 atoms): 616 to 941 s each on 32 vCPUs (AMD EPYC, Intel Xeon).", "r²SCAN+rVV10 relaxation of a molecule in the DFT code, with the learned potential PET-MAD choosing the steps, 2 runs (6 to 11 atoms): 14 to 50 s each on 8 vCPUs (AMD EPYC, Intel Xeon).", "r²SCAN+rVV10 single point of a molecule in the DFT code, with a search for lower electronic states, 2 runs (6 to 11 atoms): 17 to 96 s each on 8 vCPUs (AMD EPYC, Intel Xeon).", "rev-vdW-DF2 single point of a molecule in the DFT code, with a search for lower electronic states (26 atoms): 46 s on 16 vCPUs (AMD EPYC).", "optB88-vdW single point of a molecule in the DFT code, with a search for lower electronic states (26 atoms): 306 s on 16 vCPUs (Intel Xeon).", "HSE06-D3(BJ) single point of a molecule in the DFT code, with a search for lower electronic states (26 atoms): 15 s on one H100.", "ωB97M-V single point of a molecule in the DFT code, with a search for lower electronic states (26 atoms): 24 s on one H100.", "rev-vdW-DF2 single point of a molecule in the DFT code, with a search for lower electronic states, 2 runs (6 to 11 atoms): 10 to 49 s each on 8 vCPUs (AMD EPYC, Intel Xeon).", "optB88-vdW single point of a molecule in the DFT code, with a search for lower electronic states, 2 runs (6 to 11 atoms): 22 to 50 s each on 8 vCPUs (Intel Xeon).", "HSE06-D3(BJ) single point of a molecule in the DFT code, with a search for lower electronic states, 2 runs (6 to 11 atoms): 22 to 60 s each on 8 vCPUs (Intel Xeon).", "ωB97M-V single point of a molecule in the DFT code, with a search for lower electronic states, 2 runs (6 to 11 atoms): 57 to 151 s each on 8 vCPUs (Intel Xeon).", "rev-vdW-DF2 single point, with a search for lower electronic states, 2 runs (105 to 131 atoms): 24 to 137 s each on 16 vCPUs (AMD EPYC, Intel Xeon).", "optB88-vdW single point, with a search for lower electronic states, 2 runs (105 to 131 atoms): 25 to 54 s each on 16 vCPUs (AMD EPYC).", "HSE06-D3(BJ) single point, with a search for lower electronic states (105 atoms): 17 s on one H200.", "ωB97M-V single point, with a search for lower electronic states (105 atoms): 24 s on one H200.", "rev-vdW-DF2 single points on 4 structures in the DFT code, with a search for lower electronic states (131 atoms): 174 s on 16 vCPUs (AMD EPYC).", "optB88-vdW single points on 4 structures in the DFT code, with a search for lower electronic states (131 atoms): 154 s on 16 vCPUs (AMD EPYC).", "HSE06-D3(BJ) single points on 4 structures in the DFT code, with a search for lower electronic states (131 atoms): 2,020 s on 16 vCPUs (Intel Xeon).", "ωB97M-V single points on 4 structures in the DFT code, with a search for lower electronic states (131 atoms): 1,713 s on 16 vCPUs (AMD EPYC).", "r²SCAN+rVV10 search for saddles and their ends in the DFT code, with the learned potential PET-MAD choosing the steps (131 atoms): 282 s on one H100.", "r²SCAN+rVV10 search for saddles and their ends in the DFT code, with the learned potential PET-MAD choosing the steps (131 atoms): 3,356 s on 16 vCPUs (AMD EPYC).", "rev-vdW-DF2 single points on 6 structures in the DFT code, with a search for lower electronic states (131 atoms): 608 s on 16 vCPUs (Intel Xeon).", "optB88-vdW single points on 6 structures in the DFT code, with a search for lower electronic states (131 atoms): 270 s on 16 vCPUs (AMD EPYC).", "HSE06-D3(BJ) single points on 6 structures in the DFT code, with a search for lower electronic states (131 atoms): 3,048 s on 16 vCPUs (Intel Xeon).", "ωB97M-V single points on 6 structures in the DFT code, with a search for lower electronic states (131 atoms): 3,725 s on 16 vCPUs (AMD EPYC).", "r²SCAN+rVV10 force constants by finite differences in the DFT code, 22 runs (26 to 131 atoms): 217 to 1,506 s each on 16 vCPUs (AMD EPYC, Intel Xeon).", "HSE06-D3(BJ) single point, with a search for lower electronic states (131 atoms): 420 s on 16 vCPUs (Intel Xeon).", "ωB97M-V single point, with a search for lower electronic states (131 atoms): 1,811 s on 16 vCPUs (Intel Xeon).", "r²SCAN+rVV10 force constants by finite differences in the DFT code (6 atoms): 245 s on 8 vCPUs (Intel Xeon)."]}